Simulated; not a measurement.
{"formula": "Ba2Sr6Pd", "space_group": "Fm-3m", "property": "electric field gradients and quadrupole couplings", "method": {"name": "r²SCAN", "program": "dft", "known_error": "In our tests on 74 crystals, none a known magnet or with a U, 83 quadrupole couplings lay typically 10% from the measured ones, but small ones can be far off, and in four salts with nearly degenerate d orbitals Fe's Mössbauer splittings were mostly 1.6 to 3 times too large."}, "notes": ["The gradients are for atoms at rest. Vzz is the tensor's principal value of largest size. A coupling is the size of eQVzz/h, for the isotope's tabulated quadrupole moment Q (Stone, IAEA, INDC(NDS)-0833, 2021).", "The gradients are those of the magnetic state, whose order, uneven filling of the orbitals or slight distortion can give a site a gradient or an asymmetry that the structure's symmetry forbids. Where it makes a site's atoms differ, the largest is given. An NQR line leaves out the hyperfine field of that order, which would split it."], "caution": "The crystal's structure or ground state is in some doubt; see the notes after the results.", "structure": {"cell": {"a": 12.393}, "sites": [["Ba", "8c", 0.25, 0.25, 0.25], ["Sr", "24e", 0.2448, 0, 0], ["Pd", "4a", 0, 0, 0]], "relaxed_in": "r²SCAN", "starting_structure": "a calculated one from the Alexandria database"}, "values": {"sites": {"Ba": {"Vzz_1e21_V_per_m2": 0.0}, "Sr": {"Vzz_1e21_V_per_m2": -3.71, "asymmetry": 0.0, "Vzz_axis": "along ⟨100⟩ (towards a neighbouring Pd)", "isotope": "87Sr", "quadrupole_coupling_size_MHz": 27.4, "highest_NQR_line_MHz": 4.56}, "Pd": {"Vzz_1e21_V_per_m2": 0.0}}}, "ground_state": {"method": "r²SCAN", "program": "dft", "energy_above_hull_meV_per_atom": 4, "magnetic_order": "ferromagnetic", "kind_of_order_is_decided_in_this_method": false}, "notes_on_the_results": {"notes": ["Among the atoms of Sr, Vzz lies along 3 different directions.", "The remaining notes are on the crystal's structure and ground state.", "The magnetic order is undecided, since no order with opposed spins was tried. DFT often gives a metal weak moments that the real one lacks, so this one's may not be real."]}, "run_times": {"this_property": ["r²SCAN single point with electric field gradients, 2 runs (9 atoms, spin-polarised): 32 s (432 k-points) and 65 s (1,024 k-points) on 16 vCPUs (AMD EPYC)."]}}